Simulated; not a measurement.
{"formula": "La3Sn", "space_group": "I4/mmm", "property": "plasma frequency and Fermi velocity", "method": {"name": "r²SCAN", "program": "The DFT code and BoltzTraP2 26.3.1", "known_error": "In our tests on 28 metals, its plasma frequencies missed the measured ones by 13% in the median and were mostly too high, most of all in the magnets Fe and FeSn, at 1.7 and 2.6 times the measured."}, "notes": ["BoltzTraP2 interpolated the bands from 1350 irreducible k-points. The sums over the Fermi surface are at 300 K, without spin–orbit coupling. The plasma frequency is Drude's, unscreened. All electrons are taken to have one mean free path λ, which isn't calculated. Correlations that make electrons heavier are left out.", "These are the figures of the magnetic order that is given, and can change much with that order."], "caution": "The crystal's structure or ground state is in some doubt; see the notes after the results.", "structure": {"cell": {"a": 4.96, "c": 10.464}, "sites": [["La", "2a", 0, 0, 0], ["La", "4d", 0, 0.5, 0.25], ["Sn", "2b", 0, 0, 0.5]], "relaxed_in": "r²SCAN", "starting_structure": "a calculated one from the Alexandria database"}, "values": {"plasma_frequency_eV": 3.79, "rms_fermi_velocity_1e5_m_per_s": 4.14, "resistivity_times_mean_free_path_1e-16_ohm_m2": 15.3, "lowest_plasma_frequency_eV": 3.41, "highest_plasma_frequency_eV": 3.96, "resistivity_times_mean_free_path_along_best_axis_1e-16_ohm_m2": 13.7, "resistivity_times_mean_free_path_along_worst_axis_1e-16_ohm_m2": 20.3}, "ground_state": {"method": "r²SCAN", "program": "dft", "energy_above_hull_meV_per_atom": 39, "magnetic_order": "antiferromagnetic"}, "notes_on_the_results": {"notes": ["The plasma frequency is 3.96 eV in the ab plane and 3.41 along c, with a root mean square of 3.79. On their own k-mesh, these sums have 1.03 states per eV and atom at the Fermi level.", "The resistivity times λ is 13.7 × 10⁻¹⁶ Ω m² in the ab plane and 20.3 along c, with a harmonic mean of 15.3.", "The remaining notes are on the crystal's structure and ground state.", "The crystal lies 39 meV per atom above another structure of this formula, one from the Materials Project in space group Pm-3m.", "DFT often gives a metal weak moments that the real one lacks, so this one's may not be real."]}, "run_times": {"this_property": ["r²SCAN single point with band energies, 10 runs (8 atoms, 800 k-points, spin-polarised): from 19 s (bands at 40 k-points) to 99 s (bands at 320 k-points) on 16 vCPUs, summing to 9.6 min.", "BoltzTraP2, band interpolation and Boltzmann transport, 5 runs (8 atoms): from 5 s (18 bands, 40 irreducible k-points) to 19 s (20 bands, 1,350 irreducible k-points) on 4 vCPUs (AMD EPYC), summing to 47 s.", "Together these used 2.6 vCPU-hours."]}}